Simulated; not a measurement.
{"formula": "Sr2Se3", "space_group": "C2/c", "property": "relaxed structure and formation energy", "method": {"name": "r²SCAN+rVV10", "program": "dft"}, "notes": ["A learned potential took the relaxation's first steps, and DFT finished it. No distortion of lower symmetry was looked for, except any that an order of spins or orbitals brings, so the crystal may be unstable against one.", "The hull is built from a list of measured and predicted phases of these elements, in the same method. Most of those were relaxed by a learned potential and then loosely by DFT, which in a few left the potential's cell as it was.", "A label such as Se1 counts that element's sites, in the structure's order.", "The formation energy is relative to fcc Sr (ferromagnetic in r²SCAN+rVV10, unlike the real metal; the moments lower that metal by about 8 meV per Sr atom) and trigonal Se.", "Our list of phases has no other structure of this formula, so none was compared.", "The gap in r²SCAN+rVV10 is typically 20 to 30% too narrow, by our tests."], "structure": {"cell": {"a": 9.913, "b": 8.059, "c": 8.436, "beta": 123.27}, "sites": [["Sr", "8f", 0.1637, 0.2158, 0.1573], ["Se", "4e", 0, 0.9304, 0.25], ["Se", "8f", 0.1321, 0.4668, 0.4019]], "relaxed_in": "r²SCAN+rVV10", "before_relaxation": {"source": "a calculated one from the Open Quantum Materials Database", "space_group": "C2/c", "cell": {"a": 10.05, "b": 8.117, "c": 8.489, "beta": 123.75}, "sites": [["Sr", "8f", 0.1627, 0.217, 0.1581], ["Se", "4e", 0, 0.9348, 0.25], ["Se", "8f", 0.1349, 0.4702, 0.4038]]}}, "values": {"formation_energy_eV_per_atom": -1.831, "energy_above_hull_meV_per_atom": 79, "cohesive_energy_eV_per_atom": 4.23, "band_gap_eV": 1.96, "gap_is_direct": false, "least_direct_gap_eV": 2.07, "density_g_per_cm3": 4.86, "volume_Å3_per_atom": 28.17, "magnetic_order": "none", "dimensions_of_bonding": 3, "is_polar": false, "nearest_neighbours_Å": {"Se–Se": 2.46, "Sr–Se": 3.03}, "neighbours": {"Sr": "8 Se at 3.03 to 3.44 Å", "Se1": "6 Sr (2 at 3.12, 2 at 3.15 and 2 at 3.44 Å)", "Se2": "1 Se at 2.46 Å and 5 Sr at 3.03 to 3.44 Å"}, "shortest_distances_of_other_pairs_Å": {"Sr–Sr": 3.91}, "lowest_mixture_of_other_formulas": [{"formula": "SrSe", "space_group": "Fm-3m", "share_of_atoms": 0.8, "formation_energy_eV_per_atom": -2.388, "structure_is_from": "the Materials Project"}, {"formula": "Se", "share_of_atoms": 0.2}], "energy_above_that_mixture_meV_per_atom": 79}, "notes_on_the_results": {"notes": ["Through its 8 Se, Sr shares faces with 4 Sr, edges with 7 Sr, and corners with 8 Sr.", "No moments survive from a start with parallel spins.", "The band gap is indirect, from a point near k = (0.59, 0.37, 0.05) to a point near k = (0.61, 0, −0.15). The least direct gap lies at the zone-boundary point k = (0.5, 0.5, 0). Here k is in the reciprocal axes of the conventional cell."], "on_the_method": {"known_error": "On compounds with a large volume per atom in our tests, it missed measured formation enthalpies by 0.06 eV per atom and volumes by 1.7% on average. Its competing phases and elements may have used any of our builds. Put on one zero, their energies agreed within 0.13 meV per atom in nine of ten, but about one magnetic run in fifty ended in another state."}}, "run_times": {"relaxation_and_ground_state": ["The learned potential PET-MAD, first guess at the structure, which DFT may not use (10 atoms): 16 s on 4 vCPUs (AMD EPYC).", "r²SCAN+rVV10 single point (10 atoms, 36 k-points, spin-polarised): 14 s on 4 vCPUs (AMD EPYC).", "r²SCAN+rVV10 single point (10 atoms, 144 k-points): 10 s on 16 vCPUs (AMD EPYC).", "r²SCAN+rVV10 relaxation (10 atoms, 36 k-points, 6 steps): 9 s on 16 vCPUs (AMD EPYC).", "r²SCAN+rVV10 single point with band energies, 4 runs (10 atoms, 36 k-points): from 8 s (bands at 45 k-points) to 14 s (bands at 90 k-points) on 16 vCPUs (AMD EPYC), summing to 43 s.", "r²SCAN+rVV10 single point with band energies (10 atoms, 36 k-points, bands at 15 k-points): 9 s on 4 vCPUs (AMD EPYC).", "Together these used 19 vCPU-minutes."]}}